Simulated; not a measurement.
{"material": "amorphous B₀.₈Si₀.₂O₁.₆ on monolayer MoS₂", "family": "amorphous insulators on monolayer channels", "design": {"channel": "MoS2", "host": "B", "guest": "Si", "share": 0.2, "nitrogen": 0}, "what": "one periodic stack of amorphous B₀.₈Si₀.₂O₁.₆ and monolayer MoS₂, with two interfaces", "formula": "Mo12B44H8O92S24Si11", "method": "A stack is periodic, with one perfect trigonal prismatic sheet of 12 formula units between the two faces of a film of the insulator. The film was melted and quenched alone by the learned potential PET-MAD, with every mass set to 25 u, and four hydrogens on each face, which extra anions balance (two H₂O in an oxide). Restraints kept it within 21 Å, the anions apart, and each hydrogen on an anion near its face. That potential, with D3's dispersion, laid the sheet on the film and set the stack's height. Then r²SCAN+rVV10 relaxed its atoms for up to about eight steps at Γ, and r²SCAN at one other k-point lined up the sheet and the film's middle by the potentials at their atoms. The insulator's edges are medians over 6 cells of the glass alone, which PET-MAD quenched and r²SCAN relaxed. They are from PBE0 with 1/ε∞ of exact exchange, in one snapshot of PET-MAD's zero-point and 300 K vibrations. The sheet is cut from the 2H crystal, as r²SCAN+rVV10 relaxes that. Its edges are the free sheet's in HSE06, each moved as spin–orbit coupling moves r²SCAN's. The code is our DFT code, but for the crystal, the spin–orbit shifts and the glass's ε∞, which are VASP's.", "check_against_measurements": {"summary": "This method failed its check, against 20 barriers for holes by photoemission on MoS₂ and WS₂ of one or more layers. A change of insulator was 1.31 eV off (root mean square), where 0.5 was allowed and predicting no change gives 1.28. The values were 1.0 eV off, and the worst, one each of TiO₂ and ZnO, 2.5 eV. Three changes of channel on silica were 0.95 eV off, against 0.57. Six conduction edges by internal photoemission were from 0.4 eV too low to 1.4 eV too high. These figures are from before hydrogen was tethered to the anions in the melt. The channel's gap, which the barrier for electrons subtracts, is unchecked, as are the density, the permittivity and the bonds.", "properties": {}}, "caveats": ["The barriers rest on the dipoles of the film's faces, which the potential and the assumed amount of hydrogen set, and the standard errors leave that out. The potential feels no long-range field, and nothing keeps a film unpolarised. So a stack's barriers are for the film's middle, between faces whose own can differ by 2 eV. An insulator that is grown on a sheet may meet it quite differently, and its screening of the sheet's gap isn't included.", "A stack has a gap if r²SCAN gives it over 0.3 eV at its one k-point. The others are averaged in, and the mean is unsound if they are the majority.", "By our own rule, a cell is partly crystallised if its cations' strongest Bragg peak is over half a perfect crystal's. Glassy ones have 0.15 to 0.4 of it, and some lie between.", "The hybrid's gaps of these glasses can miss those of real films by about 2 eV either way. Silica's is 9.9 eV against a measured 8.9 (Afanas'ev and Stesmans, 2000).", "The quick quench leaves defects in some films, such as molecules of water, or silicon with under four anions."], "this_stack": {"electron_barrier_ev": 3.869, "hole_barrier_ev": 4.427, "r2scan_gap_at_one_k_point_ev": 2.129}, "mean_of_all_stacks": {"electron_barrier_ev": 3.553, "hole_barrier_ev": 4.742, "percent_with_a_gap": 93.75}, "partly_crystallised": false, "strongest_bragg_peak_of_the_cations": 0.111, "closest_pair_across_without_hydrogen": {"atoms": "S–O", "angstrom": 2.95}, "hydrogens_on_no_anion": 0, "oxygens_with_two_or_more_hydrogens": 0, "silicons_with_under_four_anions": 0, "quench_ps": 13.8, "structure_from_learned_potential": {"lattice_angstrom": [[11.0, 0.0, 0.0], [-5.5, 9.526, 0.0], [0.0, 0.0, 28.544]], "sites_fractional": [["Mo", 0.1673, 0.6618, 0.0528], ["S", 0.8318, 0.3275, 0.9989], ["S", 0.8325, 0.3278, 0.1074], ["Mo", 0.3335, 0.9947, 0.0523], ["S", 0.0004, 0.6602, 0.999], ["S", 0.0001, 0.6621, 0.1069], ["Mo", 0.1668, 0.1607, 0.0522], ["S", 0.8328, 0.8279, 0.9973], ["S", 0.8301, 0.8272, 0.1054], ["Mo", 0.3325, 0.4942, 0.0522], ["S", 0.9999, 0.1617, 0.9979], ["S", 0.9989, 0.1599, 0.1066], ["Mo", 0.4987, 0.8284, 0.0522], ["S", 0.1653, 0.4945, 0.9981], ["S", 0.1667, 0.4948, 0.107], ["Mo", 0.4999, 0.3273, 0.0524], ["S", 0.167, 0.9946, 0.9977], ["S", 0.1671, 0.9947, 0.1066], ["Mo", 0.6648, 0.6599, 0.0514], ["S", 0.3335, 0.3275, 0.9979], ["S", 0.333, 0.3279, 0.1067], ["Mo", 0.8311, 0.9944, 0.0517], ["S", 0.4981, 0.6615, 0.9974], ["S", 0.4993, 0.6615, 0.1063], ["Mo", 0.6651, 0.1608, 0.0529], ["S", 0.3325, 0.828, 0.9981], ["S", 0.3333, 0.8288, 0.107], ["Mo", 0.8323, 0.4939, 0.0529], ["S", 0.4998, 0.1612, 0.998], ["S", 0.4988, 0.1613, 0.1072], ["Mo", 0.0, 0.8282, 0.0522], ["S", 0.6666, 0.4931, 0.9976], ["S", 0.6656, 0.4953, 0.1067], ["Mo", 0.999, 0.3278, 0.0527], ["S", 0.6648, 0.9953, 0.9977], ["S", 0.6653, 0.994, 0.1068], ["O", 0.8996, 0.6612, 0.4848], ["Si", 0.802, 0.8739, 0.6624], ["O", 0.4077, 0.027, 0.3893], ["B", 0.2239, 0.2637, 0.438], ["O", 0.1823, 0.0627, 0.567], ["O", 0.4879, 0.0841, 0.8126], ["O", 0.9621, 0.5573, 0.5477], ["O", 0.2933, 0.0683, 0.4936], ["O", 0.6751, 0.0852, 0.385], ["O", 0.416, 0.595, 0.7848], ["B", 0.463, 0.7351, 0.7765], ["B", 0.3255, 0.7137, 0.4579], ["O", 0.2274, 0.3497, 0.4026], ["Si", 0.3563, 0.058, 0.7808], ["B", 0.5897, 0.3944, 0.5941], ["O", 0.273, 0.7334, 0.2903], ["O", 0.0088, 0.7001, 0.6155], ["Si", 0.082, 0.9087, 0.2349], ["B", 0.0525, 0.6484, 0.5808], ["O", 0.9842, 0.8918, 0.28], ["O", 0.2978, 0.3069, 0.5543], ["B", 0.7624, 0.6347, 0.8142], ["O", 0.9503, 0.6748, 0.8914], ["O", 0.1043, 0.1771, 0.4617], ["Si", 0.3032, 0.5181, 0.3963], ["O", 0.8185, 0.6085, 0.6676], ["B", 0.3226, 0.9001, 0.4093], ["O", 0.902, 0.8335, 0.6315], ["B", 0.2801, 0.8254, 0.2571], ["O", 0.4566, 0.7631, 0.5823], ["B", 0.8612, 0.5445, 0.8726], ["O", 0.5912, 0.4961, 0.7019], ["O", 0.4748, 0.9274, 0.8848], ["B", 0.5276, 0.104, 0.7081], ["O", 0.4829, 0.5277, 0.532], ["O", 0.8814, 0.7497, 0.7986], ["B", 0.4991, 0.5359, 0.7953], ["B", 0.8744, 0.5496, 0.5129], ["O", 0.2813, 0.5784, 0.4454], ["O", 0.6666, 0.2039, 0.8805], ["B", 0.1894, 0.0037, 0.526], ["O", 0.598, 0.2659, 0.3558], ["Si", 0.7178, 0.9854, 0.4129], ["O", 0.213, 0.2989, 0.8276], ["O", 0.6009, 0.8307, 0.7747], ["O", 0.8723, 0.2179, 0.2581], ["O", 0.2875, 0.1483, 0.7982], ["B", 0.3154, 0.2817, 0.8068], ["B", 0.2524, 0.7783, 0.7857], ["B", 0.6468, 0.5526, 0.3209], ["O", 0.4441, 0.394, 0.7963], ["O", 0.0019, 0.9405, 0.7481], ["O", 0.8914, 0.0832, 0.5004], ["B", 0.7085, 0.3678, 0.3315], ["Si", 0.5524, 0.1009, 0.3599], ["O", 0.5398, 0.4767, 0.2895], ["O", 0.2829, 0.6941, 0.8812], ["O", 0.1936, 0.0758, 0.2277], ["O", 0.6741, 0.6776, 0.3397], ["O", 0.7842, 0.3648, 0.2279], ["O", 0.2238, 0.5447, 0.3535], ["B", 0.8068, 0.2897, 0.8887], ["O", 0.8371, 0.9879, 0.2692], ["B", 0.6048, 0.6038, 0.5568], ["O", 0.6366, 0.6237, 0.8045], ["Si", 0.626, 0.8488, 0.5791], ["B", 0.0151, 0.0381, 0.7158], ["O", 0.2369, 0.8928, 0.7801], ["O", 0.9789, 0.8467, 0.19], ["O", 0.523, 0.0272, 0.3093], ["O", 0.8883, 0.2316, 0.8977], ["B", 0.9008, 0.8747, 0.7814], ["O", 0.407, 0.9209, 0.2387], ["O", 0.5874, 0.3054, 0.5612], ["O", 0.0883, 0.8646, 0.5198], ["O", 0.5303, 0.2508, 0.4818], ["O", 0.1548, 0.6649, 0.811], ["O", 0.1473, 0.4671, 0.8473], ["O", 0.69, 0.9896, 0.5482], ["B", 0.5959, 0.7023, 0.3712], ["O", 0.9027, 0.0186, 0.6895], ["B", 0.9615, 0.1092, 0.4582], ["O", 0.1888, 0.6812, 0.583], ["O", 0.3137, 0.3423, 0.2582], ["Si", 0.3096, 0.6727, 0.5547], ["B", 0.9512, 0.9949, 0.2906], ["O", 0.3449, 0.47, 0.8842], ["B", 0.528, 0.9897, 0.2643], ["O", 0.4191, 0.1055, 0.7271], ["Si", 0.5797, 0.059, 0.8513], ["O", 0.4627, 0.2119, 0.2461], ["B", 0.2314, 0.229, 0.6745], ["B", 0.8202, 0.3092, 0.2642], ["B", 0.7076, 0.931, 0.8006], ["O", 0.7168, 0.7403, 0.6978], ["O", 0.1825, 0.8519, 0.4147], ["O", 0.0386, 0.0982, 0.3204], ["O", 0.3707, 0.7829, 0.7686], ["O", 0.6765, 0.7463, 0.5548], ["B", 0.1057, 0.9192, 0.4127], ["O", 0.3743, 0.8172, 0.4243], ["B", 0.3463, 0.4463, 0.5473], ["O", 0.8683, 0.4333, 0.8906], ["O", 0.2659, 0.5065, 0.5531], ["B", 0.1929, 0.6074, 0.8467], ["O", 0.6504, 0.8352, 0.3877], ["O", 0.1294, 0.0225, 0.3818], ["B", 0.492, 0.3915, 0.6749], ["O", 0.2461, 0.8927, 0.886], ["O", 0.6505, 0.0165, 0.2438], ["B", 0.7873, 0.0757, 0.2585], ["O", 0.2721, 0.1342, 0.3157], ["O", 0.6614, 0.9639, 0.4667], ["O", 0.69, 0.8893, 0.631], ["B", 0.6276, 0.3288, 0.5148], ["O", 0.0, 0.8762, 0.4447], ["O", 0.5211, 0.3401, 0.6351], ["O", 0.4699, 0.592, 0.3854], ["O", 0.1124, 0.4718, 0.2669], ["O", 0.3494, 0.2754, 0.4503], ["B", 0.3892, 0.1991, 0.4772], ["B", 0.2363, 0.4134, 0.853], ["B", 0.9083, 0.7136, 0.6374], ["B", 0.4145, 0.4674, 0.2771], ["O", 0.77, 0.5308, 0.8382], ["B", 0.1484, 0.0843, 0.3395], ["O", 0.1444, 0.1514, 0.7098], ["B", 0.2262, 0.1941, 0.5835], ["B", 0.9986, 0.7997, 0.4835], ["O", 0.734, 0.5026, 0.3315], ["O", 0.759, 0.4245, 0.5008], ["O", 0.358, 0.335, 0.6899], ["O", 0.8363, 0.9426, 0.7997], ["Si", 0.3131, 0.1932, 0.2618], ["O", 0.6912, 0.0234, 0.8279], ["B", 0.7111, 0.6152, 0.6891], ["O", 0.1941, 0.2056, 0.6287], ["O", 0.654, 0.5383, 0.5855], ["O", 0.8891, 0.0676, 0.4168], ["O", 0.16, 0.8198, 0.2422], ["O", 0.3897, 0.5751, 0.2836], ["Si", 0.2462, 0.5773, 0.298], ["O", 0.7971, 0.3337, 0.309], ["B", 0.3327, 0.8385, 0.8847], ["B", 0.7478, 0.0127, 0.5048], ["O", 0.3253, 0.7451, 0.5037], ["O", 0.6285, 0.1042, 0.6906], ["H", 0.5424, 0.3056, 0.246], ["H", 0.8816, 0.8113, 0.1973], ["H", 0.7983, 0.3356, 0.1975], ["H", 0.0804, 0.3727, 0.2674], ["H", 0.1474, 0.827, 0.8801], ["H", 0.9882, 0.6643, 0.9208], ["H", 0.3548, 0.5538, 0.8988], ["H", 0.9858, 0.3032, 0.8991]]}, "structure_after_r2scan": {"lattice_angstrom": [[11.0, 0.0, 0.0], [-5.5, 9.526, 0.0], [0.0, 0.0, 28.544]], "sites_fractional": [["Mo", 0.1695, 0.6653, 0.0496], ["S", 0.8351, 0.3319, 0.9949], ["S", 0.8358, 0.3323, 0.1036], ["Mo", 0.3354, 0.9995, 0.0494], ["S", 0.0034, 0.6659, 0.9954], ["S", 0.0027, 0.6661, 0.1039], ["Mo", 0.169, 0.1659, 0.0492], ["S", 0.8359, 0.8328, 0.994], ["S", 0.8335, 0.8324, 0.1027], ["Mo", 0.3356, 0.4989, 0.0492], ["S", 0.0029, 0.1664, 0.9942], ["S", 0.0018, 0.1651, 0.1039], ["Mo", 0.5028, 0.8327, 0.0493], ["S", 0.1691, 0.4989, 0.9944], ["S", 0.1693, 0.4985, 0.1042], ["Mo", 0.5024, 0.3322, 0.0491], ["S", 0.169, 0.9999, 0.9945], ["S", 0.1689, 0.9998, 0.1038], ["Mo", 0.6685, 0.6653, 0.0485], ["S", 0.3356, 0.332, 0.9945], ["S", 0.336, 0.3324, 0.1039], ["Mo", 0.8353, 0.9996, 0.0486], ["S", 0.5016, 0.666, 0.9942], ["S", 0.5028, 0.6656, 0.1038], ["Mo", 0.6681, 0.1652, 0.0493], ["S", 0.3356, 0.8323, 0.9954], ["S", 0.336, 0.8326, 0.1043], ["Mo", 0.8353, 0.4991, 0.0493], ["S", 0.5017, 0.1653, 0.9944], ["S", 0.502, 0.1659, 0.1041], ["Mo", 0.0024, 0.8333, 0.0492], ["S", 0.6692, 0.4983, 0.994], ["S", 0.6688, 0.4995, 0.1038], ["Mo", 0.0027, 0.3323, 0.0492], ["S", 0.6684, 0.9994, 0.9942], ["S", 0.6693, 0.9992, 0.104], ["O", 0.9039, 0.6776, 0.4909], ["Si", 0.8031, 0.9067, 0.6575], ["O", 0.426, 0.023, 0.3923], ["B", 0.2371, 0.2658, 0.4383], ["O", 0.1814, 0.0803, 0.576], ["O", 0.4633, 0.078, 0.8155], ["O", 0.9505, 0.5766, 0.5583], ["O", 0.2933, 0.0767, 0.5039], ["O", 0.6806, 0.0527, 0.3759], ["O", 0.39, 0.5946, 0.7892], ["B", 0.4332, 0.7332, 0.7791], ["B", 0.339, 0.7072, 0.4582], ["O", 0.2512, 0.3511, 0.4011], ["Si", 0.3261, 0.0504, 0.7869], ["B", 0.5899, 0.4201, 0.6019], ["O", 0.2463, 0.6825, 0.2815], ["O", 0.0194, 0.7284, 0.6241], ["Si", 0.0881, 0.8831, 0.2318], ["B", 0.0532, 0.6738, 0.5873], ["O", 0.0029, 0.8642, 0.2806], ["O", 0.2872, 0.3191, 0.5558], ["B", 0.7429, 0.6414, 0.8101], ["O", 0.9161, 0.6835, 0.891], ["O", 0.1121, 0.1859, 0.4601], ["Si", 0.3372, 0.5206, 0.3971], ["O", 0.8194, 0.6428, 0.6724], ["B", 0.3377, 0.8981, 0.4129], ["O", 0.9037, 0.8589, 0.6304], ["B", 0.2773, 0.7858, 0.2498], ["O", 0.4567, 0.7869, 0.5806], ["B", 0.8434, 0.5548, 0.8691], ["O", 0.5913, 0.5348, 0.707], ["O", 0.4647, 0.9453, 0.8921], ["B", 0.4589, 0.0571, 0.7069], ["O", 0.4757, 0.5395, 0.535], ["O", 0.8548, 0.7533, 0.7893], ["B", 0.4776, 0.5395, 0.7989], ["B", 0.8718, 0.5674, 0.5207], ["O", 0.3222, 0.5785, 0.4481], ["O", 0.657, 0.2155, 0.8781], ["B", 0.1876, 0.0173, 0.5356], ["O", 0.6124, 0.2423, 0.3488], ["Si", 0.736, 0.965, 0.4049], ["O", 0.213, 0.3042, 0.8431], ["O", 0.5702, 0.8291, 0.7732], ["O", 0.8791, 0.1734, 0.2464], ["O", 0.2696, 0.151, 0.8044], ["B", 0.3037, 0.2854, 0.8153], ["B", 0.2233, 0.7731, 0.7946], ["B", 0.6631, 0.5217, 0.3128], ["O", 0.4259, 0.3979, 0.7997], ["O", 0.9854, 0.9543, 0.7443], ["O", 0.8918, 0.0924, 0.4941], ["B", 0.7186, 0.3303, 0.3194], ["Si", 0.5562, 0.076, 0.3562], ["O", 0.5486, 0.4555, 0.2836], ["O", 0.2848, 0.7074, 0.8874], ["O", 0.198, 0.0519, 0.2271], ["O", 0.6981, 0.6411, 0.337], ["O", 0.8367, 0.3564, 0.2192], ["O", 0.2612, 0.561, 0.3567], ["B", 0.7993, 0.3032, 0.8818], ["O", 0.8472, 0.951, 0.2695], ["B", 0.5975, 0.6203, 0.5591], ["O", 0.6148, 0.6314, 0.8073], ["Si", 0.6251, 0.8717, 0.5735], ["B", 0.008, 0.061, 0.7144], ["O", 0.2039, 0.8859, 0.7907], ["O", 0.9771, 0.8244, 0.1892], ["O", 0.4951, 0.9853, 0.3088], ["O", 0.884, 0.247, 0.8833], ["B", 0.8773, 0.8821, 0.7751], ["O", 0.4129, 0.874, 0.2365], ["O", 0.5898, 0.3297, 0.5701], ["O", 0.082, 0.8797, 0.5294], ["O", 0.5328, 0.2528, 0.4925], ["O", 0.1349, 0.6596, 0.822], ["O", 0.148, 0.4735, 0.8597], ["O", 0.6801, 0.9993, 0.5369], ["B", 0.6279, 0.6818, 0.3667], ["O", 0.9034, 0.0501, 0.6856], ["B", 0.9702, 0.1138, 0.4539], ["O", 0.1896, 0.7071, 0.5831], ["O", 0.3179, 0.3167, 0.2572], ["Si", 0.3059, 0.6881, 0.556], ["B", 0.9634, 0.9625, 0.2907], ["O", 0.3661, 0.4999, 0.8888], ["B", 0.5229, 0.9469, 0.2666], ["O", 0.3728, 0.0827, 0.7312], ["Si", 0.5632, 0.0636, 0.8539], ["O", 0.4689, 0.1878, 0.2447], ["B", 0.2366, 0.2548, 0.6807], ["B", 0.8405, 0.2743, 0.2538], ["B", 0.6792, 0.9288, 0.7986], ["O", 0.7078, 0.7751, 0.6925], ["O", 0.2021, 0.8595, 0.4235], ["O", 0.0459, 0.0682, 0.3208], ["O", 0.3386, 0.7797, 0.7738], ["O", 0.6713, 0.7618, 0.5529], ["B", 0.1267, 0.9274, 0.4187], ["O", 0.3823, 0.8056, 0.4232], ["B", 0.3396, 0.4598, 0.5509], ["O", 0.8572, 0.4465, 0.886], ["O", 0.2627, 0.5225, 0.56], ["B", 0.1866, 0.6124, 0.8568], ["O", 0.6931, 0.8203, 0.3786], ["O", 0.154, 0.0261, 0.3855], ["B", 0.4956, 0.42, 0.6828], ["O", 0.2308, 0.8948, 0.8932], ["O", 0.652, 0.9741, 0.2532], ["B", 0.7935, 0.0358, 0.2581], ["O", 0.2825, 0.1146, 0.3152], ["O", 0.6716, 0.9357, 0.4579], ["O", 0.7036, 0.931, 0.6227], ["B", 0.6286, 0.3438, 0.5237], ["O", 0.0204, 0.8911, 0.45], ["O", 0.5278, 0.3685, 0.6438], ["O", 0.5006, 0.5833, 0.3841], ["O", 0.109, 0.4114, 0.2822], ["O", 0.358, 0.2745, 0.4546], ["B", 0.3929, 0.2022, 0.4854], ["B", 0.2441, 0.4277, 0.8643], ["B", 0.9132, 0.7431, 0.6416], ["B", 0.4203, 0.4434, 0.2747], ["O", 0.7603, 0.5404, 0.8319], ["B", 0.1621, 0.0684, 0.3405], ["O", 0.1392, 0.1746, 0.7132], ["B", 0.2271, 0.2155, 0.5889], ["B", 0.0051, 0.8154, 0.4904], ["O", 0.7495, 0.466, 0.3142], ["O", 0.7564, 0.4432, 0.508], ["O", 0.3624, 0.3535, 0.6992], ["O", 0.8101, 0.9475, 0.7928], ["Si", 0.3189, 0.1682, 0.2606], ["O", 0.663, 0.0143, 0.8293], ["B", 0.7088, 0.6514, 0.6905], ["O", 0.2117, 0.2449, 0.6339], ["O", 0.6444, 0.5616, 0.5915], ["O", 0.9058, 0.0636, 0.4116], ["O", 0.1698, 0.7973, 0.2311], ["O", 0.3931, 0.549, 0.2828], ["Si", 0.2502, 0.548, 0.3003], ["O", 0.792, 0.2769, 0.2977], ["B", 0.3246, 0.8493, 0.8919], ["B", 0.7483, 0.0096, 0.496], ["O", 0.3148, 0.7382, 0.502], ["O", 0.5392, 0.036, 0.6836], ["H", 0.5448, 0.2835, 0.2436], ["H", 0.8963, 0.8358, 0.1922], ["H", 0.8519, 0.3308, 0.1883], ["H", 0.1033, 0.3209, 0.2817], ["H", 0.1329, 0.8264, 0.8878], ["H", 0.9446, 0.6724, 0.9221], ["H", 0.3777, 0.5856, 0.9024], ["H", 0.9809, 0.3191, 0.8786]]}, "definitions": "The barrier for holes is the channel's valence edge less the insulator's, and that for electrons is the insulator's conduction edge less the channel's. By our own rule, the glass's valence edge passes over one filled level for every 20 anions, which in oxides usually puts it 0.2 to 0.7 eV under the highest, and with nitrogen can put it further. Its conduction edge passes over up to as many empty levels that are spread over fewer than ten atoms.", "run_times": ["r²SCAN and HSE06 on the channel in our DFT code, 2 runs (3 to 12 atoms): 8 to 30 s each on 16 vCPUs (AMD EPYC, Intel Xeon).", "melt, quench and vibrations of the glass with PET-MAD, 6 runs (130 atoms): 3,027 to 3,882 s each on 4 vCPUs (AMD EPYC).", "r²SCAN relaxation of the glass in our DFT code, 6 runs (130 atoms): 197 to 810 s each on 16 vCPUs (AMD EPYC, Intel Xeon).", "levels of the glass in our DFT code, once with HSE06 and twice with dielectric-dependent PBE0, 6 runs (130 atoms): 247 to 446 s each on 16 vCPUs (AMD EPYC).", "melt and quench of the film with PET-MAD, 16 runs (155 atoms): 1,628 to 8,226 s each on 4 vCPUs (AMD EPYC, Intel Xeon).", "relaxation of the sheet on the film with PET-MAD and D3, 16 runs (191 atoms): 598 to 1,290 s each on 4 vCPUs (AMD EPYC).", "r²SCAN+rVV10 relaxation of the stack in our DFT code, 16 runs (191 atoms): 66 to 151 s each on 16 vCPUs (AMD EPYC, Intel Xeon)."]}